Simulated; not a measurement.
{"formula": "LaAgAuAl2", "space_group": "I-4m2", "property": "electric field gradients and quadrupole couplings", "method": {"name": "r²SCAN", "program": "dft", "known_error": "These runs use's own PAW data, which differ from the ground state's."}, "notes": ["The gradients are for atoms at rest. Vzz is the tensor's principal value of largest size. A coupling is the size of eQVzz/h, for the isotope's tabulated quadrupole moment Q (Stone, IAEA, INDC(NDS)-0833, 2021).", "Spin–orbit coupling is left out, which can move the gradients at and beside Au. In our tests it moved some heavy elements' by next to nothing, and Bi's in Bi₂Se₃ by over half."], "caution": "Some of these results are doubtful; see the notes after them.", "values": {"sites": {"La": {"Vzz_1e21_V_per_m2": 1.92, "asymmetry": 0.0, "isotope": "139La", "quadrupole_coupling_size_MHz": 9.54, "highest_NQR_line_MHz": 2.05}, "Ag": {"Vzz_1e21_V_per_m2": -1.91, "asymmetry": 0.0}, "Au": {"Vzz_1e21_V_per_m2": -3.48, "asymmetry": 0.0, "Vzz_axis": "along c", "isotope": "197Au", "quadrupole_coupling_size_MHz": 46.0, "highest_NQR_line_MHz": 23.0}, "Al": {"Vzz_1e21_V_per_m2": 0.41, "asymmetry": 0.98, "isotope": "27Al", "quadrupole_coupling_size_MHz": 1.46, "highest_NQR_line_MHz": 0.387}}}, "structure": {"cell": {"a": 4.518, "c": 10.412}, "sites": [["La", "2a", 0, 0, 0], ["Ag", "2c", 0, 0.5, 0.25], ["Au", "2d", 0, 0.5, 0.75], ["Al", "4e", 0, 0, 0.3753]], "relaxed_in": "r²SCAN", "starting_structure": "a calculated one from the Alexandria database"}, "ground_state": {"method": "r²SCAN", "program": "dft", "energy_above_hull_meV_per_atom": 69, "magnetic_order": "none"}, "notes_on_the_results": {"notes": ["At Au, a coarser mesh of k-points changes the gradient by 6%.", "By Löwdin's projections in the DFT code, Au's d orbitals hold 9.59 electrons, and dxy + dx²−y² − (dxz + dyz)/2 − dz² is +0.01, with z along the axis of Vzz. These counts move charge from anions to cations, so they compare only between sites with like neighbours, and to about 0.03 electron. A positive imbalance makes Vzz more positive, but uneven p orbitals, which aren't counted, often outweigh it.", "The gradient at Au is less sure than the known error says. Those of linear gold(I) were 11 to 38% too small, and those of square-planar gold(III) up to 1.9 mm/s off, most of all where the measured one is near zero.", "At La, Ag and Al, a coarser mesh of k-points may change the gradient by up to a quarter, or by 0.04 × 10²¹ V/m² where it is small.", "Where the asymmetry is near 1, Vzz's sign and axis say little."]}, "run_times": {"this_property": ["r²SCAN single point with electric field gradients (5 atoms, 3,888 k-points): 76 s on 4 vCPUs (Intel Xeon).", "r²SCAN single point with electric field gradients on a coarser k-mesh as a check (5 atoms, 1,728 k-points): 29 s on 4 vCPUs (Intel Xeon).", "r²SCAN single point (5 atoms, 864 k-points): 17 s on 4 vCPUs (AMD EPYC).", "Together these used 8.1 vCPU-minutes."]}}